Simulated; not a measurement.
{"formula": "KAg2NiCl8", "space_group": "P-1", "property": "magnetic ground state among collinear orders", "method": {"name": "r²SCAN+U+rVV10 (U = 2.4 eV on Ni)", "program": "dft", "known_error": "On oxides and halides with a U in our tests, it told rightly whether a magnet has a net moment or is an antiferromagnet in 158 of 184, missed measured ordered moments by 0.3 μB on average, and gave an order to 10 of 11 that really have none. Its competing phases and elements may have used any of our builds. Put on one zero, their energies agreed within 0.13 meV per atom in nine of ten, but about one magnetic run in fifty ended in another state."}, "notes": ["The moments are spins alone, and a site's is that within a sphere whose radius is about 0.4 of its atom's shortest bond.", "A label such as Cl2 counts that element's sites, in the structure's order."], "caution": "Some of these results are doubtful; see the notes after them.", "structure": {"cell": {"a": 5.645, "b": 5.691, "c": 9.62, "alpha": 81.73, "beta": 92.55, "gamma": 85.98}, "sites": [["K", "1a", 0, 0, 0], ["Ag", "2i", 0.4586, 0.5057, 0.2973], ["Ni", "1b", 0, 0, 0.5], ["Cl", "2i", 0.2026, 0.7686, 0.711], ["Cl", "2i", 0.3158, 0.2541, 0.4922], ["Cl", "2i", 0.1304, 0.7934, 0.3118], ["Cl", "2i", 0.4544, 0.2554, 0.9116]], "relaxed_in": "r²SCAN+U+rVV10 (U = 2.4 eV on Ni)", "starting_structure": "a calculated one from the Alexandria database"}, "values": {"magnetic_order": "antiferromagnetic", "kind_of_order_is_decided_in_this_method": false, "net_moment_μB_per_formula_unit": 0.0, "site_moments_μB": {"Ni": [1.65, -1.65], "Cl2": [0.03, -0.03]}, "list_of_orders": [{"order": "the ground state's order (spins opposed in none of the Ni–Ni pairs at 5.64 Å, all at 5.69 Å and none at 9.62 Å)", "energy_meV_per_magnetic_atom": -6.9}, {"order": "spins opposed in none of the Ni–Ni pairs at 5.64 Å, all at 5.69 Å and all at 9.62 Å", "energy_meV_per_magnetic_atom": -6.6}, {"order": "spins opposed in all of the Ni–Ni pairs at 5.64 Å, none at 5.69 Å and all at 9.62 Å", "energy_meV_per_magnetic_atom": -4.1}, {"order": "spins opposed in all of the Ni–Ni pairs at 5.64 Å, none at 5.69 Å and none at 9.62 Å", "energy_meV_per_magnetic_atom": -3.6}, {"order": "parallel spins", "energy_meV_per_magnetic_atom": 0}]}, "ground_state": {"method": "r²SCAN+U+rVV10", "program": "dft", "energy_above_hull_meV_per_atom": 92}, "notes_on_the_results": {"notes": ["By their coarse meshes of k-points, the list's energies can be several meV off.", "The crystal's relaxation moved far from the starting structure.", "The magnetic order is undecided, since the lowest states are too close to rank with confidence. One of them has a net moment of 1.7 μB per formula unit, and the values are for another. Spins are parallel out to 5.64 Å, and opposed in all of the Ni–Ni pairs at 5.69 Å and in all at 7.73 Å. The spins form alternating (010) layers, 5.6 Å apart.", "This is the lowest state found from 17 collinear starts. The list's distances and energies, per Ni, are from rougher runs with fewer k-points, on the structure relaxed from parallel spins. With the full k-points, and relaxed only where that promised a gain, this state lies 3.1 meV per Ni below parallel spins. Relaxing this order promised next to no gain, so its structure is the one to which the parallel start relaxed. The list leaves out further states, from −0.8 up.", "The electrons with a U may settle in several states, and this is the lowest that a search found in this cell.", "The crystal comes out as a metal with its U, which suits insulators: a U favours moments, and an order of charges or orbitals that would open a gap can be missed."]}}